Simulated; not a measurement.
{"formula": "C12H21CuN2Si", "space_group": "P-1", "property": "Bader charges", "method": {"name": "r²SCAN+rVV10, with Bader's analysis of the density", "program": "our DFT code", "known_error": "In our tests on over 100 crystals, our DFT code's and VASP's mean charges of an element differed by 0.01 e in the median, and by about 0.3 e at most, in perchlorates, where our DFT code's match a calculation with all the electrons."}, "notes": ["Sites are numbered by element in the order of the structure's list, and are given only where an element's atoms differ by 0.05 e or more.", "A Bader charge is not an oxidation state: in a salt it's usually smaller, and in an alloy it also counts how the atoms share the space.", "Our own script averages the atoms' charges, and gives any maximum of the density on a bond between two like atoms of a non-metal or metalloid to those atoms.", "The remaining notes are on the crystal's structure and ground state.", "In a crystal of molecules, the gap in r²SCAN+rVV10 was typically 35 to 45% narrower than by G₀W₀ in our tests."], "structure": {"cell": {"a": 8.065, "b": 8.372, "c": 10.676, "alpha": 93.93, "beta": 98.32, "gamma": 112.81}, "sites": [["N", "2i", 0.0065, 0.3566, 0.3142], ["N", "2i", 0.3077, 0.6069, 0.6251], ["H", "2i", 0.0923, 0.9332, 0.2239], ["H", "2i", 0.0461, 0.6621, 0.1497], ["H", "2i", 0.0767, 0.0733, 0.3507], ["H", "2i", 0.1113, 0.0379, 0.7741], ["H", "2i", 0.1745, 0.4195, 0.7403], ["H", "2i", 0.1956, 0.0417, 0.0424], ["H", "2i", 0.2359, 0.8707, 0.4714], ["H", "2i", 0.1974, 0.6898, 0.2936], ["H", "2i", 0.2842, 0.7655, 0.1548], ["H", "2i", 0.2094, 0.0177, 0.5848], ["H", "2i", 0.2707, 0.8059, 0.9209], ["H", "2i", 0.3771, 1.0055, 0.8623], ["H", "2i", 0.3448, 0.379, 0.671], ["H", "2i", 0.3301, 0.5806, 0.0021], ["H", "2i", 0.3369, 0.2964, 0.929], ["H", "2i", 0.4119, 0.546, 0.8022], ["H", "2i", 0.4244, 1.0067, 0.591], ["H", "2i", 0.4136, 0.2117, 0.3149], ["H", "2i", 0.4808, 0.8557, 0.8681], ["H", "2i", 0.4456, 0.3978, 0.4188], ["H", "2i", 0.4961, 0.7691, 0.5197], ["Cu", "2i", 0.1435, 0.4832, 0.4681], ["Si", "2i", 0.2174, 0.7609, 0.684], ["C", "2i", 0.038, 0.0297, 0.2477], ["C", "2i", 0.0975, 0.3416, 0.2143], ["C", "2i", 0.1085, 0.1817, 0.1752], ["C", "2i", 0.1783, 0.6606, 0.1896], ["C", "2i", 0.1823, 0.4871, 0.1512], ["C", "2i", 0.1923, 0.1669, 0.0722], ["C", "2i", 0.2672, 0.468, 0.0499], ["C", "2i", 0.2709, 0.3087, 0.0085], ["C", "2i", 0.2766, 0.9286, 0.5718], ["C", "2i", 0.3093, 0.4802, 0.7154], ["C", "2i", 0.3487, 0.8661, 0.8486], ["C", "2i", 0.4965, 0.6977, 0.601]], "relaxed_in": "r²SCAN+rVV10", "starting_structure": "a measured one from the Crystallography Open Database"}, "values": {"mean_charges_e": {"N": -1.57, "H": 0.02, "Cu": 0.51, "Si": 3.04, "C": -0.07}, "charges_of_unlike_sites_e": {"N1": -1.72, "N2": -1.42, "C1": -0.02, "C2": 0.43, "C3": -0.03, "C4": -0.02, "C5": -0.02, "C6": -0.06, "C7": -0.06, "C8": -0.06, "C9": -0.79, "C10": 0.27, "C11": -0.8, "C12": 0.27}, "mean_basin_volumes_Å3": {"N": 12.2, "H": 6.9, "Cu": 19.0, "Si": 3.9, "C": 10.5}}, "ground_state": {"method": "r²SCAN+rVV10", "program": "our DFT code", "energy_above_hull_meV_per_atom": 152, "magnetic_order": "none"}, "notes_on_the_results": {"notes": ["The basins leave out 2% of the cell, where the density is under 0.001 electrons per bohr³.", "The remaining notes are on the crystal's structure and ground state.", "Its volume ends 6% smaller than in the measured structure from which it began. The calculation leaves out thermal and zero-point expansion."]}, "run_times": {"this_property": ["Our DFT code, r²SCAN+rVV10 single point with Bader charges (74 atoms, 60 k-points): 61 s on 16 vCPUs (Intel Xeon)."]}}